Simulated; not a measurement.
{"subject": "Diffusion of one Ir adatom on two layers of pseudomorphic Pt on Ir(111)", "series": ["Adatoms on two layers of pseudomorphic Pt on Ir(111), in which the adatom changes", "Ir adatoms on Ir(111), with a pseudomorphic cap beneath them, in which the cap changes"], "substrate": "The cell has Ir₄₈Pt₃₂ and one adatom, in 10.84 × 10.84 Å at 60°, and is 24.4 Å high. It was cut from the fcc crystal (a = 3.834 Å in r²SCAN+rVV10), with close-packed rows along x, and its lowest 32 atoms are held. The added element's arrangement is a chosen model, begun on the sites that continue the metal's own stacking, and wasn't compared with others, such as mixed, clustered or misfitted ones. The clean slab was relaxed in each semilocal method, also from one random shake, which found nothing lower by over 0.02 eV. No other reconstruction was tried, whatever the real face does.", "method": {"r²SCAN+rVV10": "Plane-wave PAW in the DFT code, with a cutoff of 570 eV (the middle of a smooth one), 3 × 3 k-points centred on Γ, Gaussian smearing of 0.15 eV extrapolated to zero, and a dipole correction. Spin is collinear, with a free moment. Each site and saddle is converged to 0.03 eV/Å on DFT's own forces, and each saddle's DFT curvature along its path is negative or nearly zero, unless a doubt says otherwise. Forces had an SCF tolerance of 1e-6 eV an atom, which is looser than the default. Each energy had the default, and the program's search for lower electronic states.", "PBEsol": "Converged in the same way at its own lattice constant (-0.1%), with a cutoff of 420 eV. Its points began at r²SCAN+rVV10's, and it had no search of its own for other sites or paths.", "RPBE": "Converged in the same way at its own lattice constant (+1.4%), with a cutoff of 420 eV. Its points began at r²SCAN+rVV10's, and it had no search of its own for other sites or paths.", "search": "The learned potential PET-MAD-S v1.6.0 and then PET-OMat-S v1.0.0, corrected to this case's 12 r²SCAN+rVV10 points, proposed the structures. From 6 unlike places it found 2 sites and traced 2 paths between sites, and 4 exchanges with one surface atom, of which DFT followed the lowest if it came within about 0.6 eV of the hops. Every energy here is DFT's, but which sites a saddle joins, and the stability of each point in other directions, rest on that corrected potential. An exchange that DFT didn't follow can still end far below the adatom's lowest site.", "left_out": "The energies have no zero-point or thermal part, and no spin–orbit coupling. The cell is neutral, and the surface has no defects but those named."}, "known_errors": ["No measurement on a strained, capped, alloyed or partly covered metal was compared. Against 87 measured barriers on flat faces, mostly of metals, r²SCAN+rVV10's median error is 26% (0.08 eV), more often too high than too low, which misses our mark of 20%. Between cases that share an adatom or a substrate and differ by over 0.1 eV, it has the right order in 169 of 186 pairs, with a mean error of 47% of the mean difference. The measurements have errors too, and those of different laboratories sometimes differ severalfold. On the 67 that all three have, the median errors are 25% in r²SCAN+rVV10, 26% in PBEsol and 19% in RPBE.", "Against 26 measured adsorption energies of metal atoms, nearly all on metals, r²SCAN+rVV10's median error is 26% (0.53 eV; always guessing the measured median gives 15%), and it binds too strongly in 21. That misses our mark of 10%.", "A harder search from other starts, begun on another potential, was made for 24 random cases of this sort. It changed none of 31 barriers by over 0.03 eV, and 2 more had a value in only one of the searches. Rearranged structures are only met by chance, and it met one over 0.1 eV below the usual search's lowest in 1 of those cases. In one its lowest site was 1.6 eV (20%) higher.", "In 15 random cases on flat metals, two more layers with a finer k-mesh and more vacuum changed barriers by a mean of 0.01 eV (2% of their mean size) and at most 0.03 eV, and adsorption energies by a mean of 0.04 eV (1% or less of their mean size) and at most 0.14 eV. In 1 case the larger cell gave no barrier. In one more the two cells' lowest sites were unlike structures, 2.8 eV apart.", "In 11 random cases on flat metals, a wider cell changed barriers by a mean of 0.01 eV (3% of their mean size) and at most 0.07 eV, and adsorption energies by a mean of 0.04 eV (1% of their mean size) and at most 0.11 eV. In one more the two cells' lowest sites were unlike structures, 1.1 eV apart."], "meanings": "An adsorption energy is from the clean slab and the free atom, and is negative where the atom binds. A barrier for hopping is the highest saddle on the lowest route that was found from the adatom's lowest site to a copy of it, less that site's energy. A structure counts as rearranged, and not as a site, if an atom of the slab has left its place, or if the adatom lies over 2 Å below where it would touch the slab from above (by covalent radii).", "energies_eV": {"barrier for hopping, in the easiest direction": {"r²SCAN+rVV10": 0.184, "PBEsol": 0.243, "RPBE": 0.209}, "adsorption energy": {"r²SCAN+rVV10": -4.444, "PBEsol": -5.068, "RPBE": -3.71}}, "agreement_between_methods": ["The barrier for hopping spans 0.059 eV among these 3 methods, or 28% of their mean size.", "The adsorption energy spans 1.358 eV among these 3 methods, or 31% of their mean size.", "They agree on the sign of each energy that more than one of them gives."], "rates_per_second": {"about": "At 25, 100, 250 and 400 °C, for crossing one copy of that saddle from the site that its barrier counts from, by transition-state theory with no tunnelling or recrossing. Every method takes r²SCAN+rVV10's prefactors, which treat the adatom alone, on a held slab, as a quantum harmonic oscillator. The prefactors haven't been checked against measurements, and an error of 0.1 eV in a barrier changes a rate 49-fold at 25 °C and 5.6-fold at 400 °C.", "hopping, in the easiest direction": {"prefactor": "1.4e12, 1.4e12, 1.4e12, 1.4e12 (from vibrations of 2.0, 2.3 and 4.4 THz at the site, and 3.0 and 4.5 THz across the saddle)", "r²SCAN+rVV10": "1.1e9, 4.6e9, 2.4e10, 5.9e10", "PBEsol": "1.1e8, 7.4e8, 6.5e9, 2.1e10", "RPBE": "4.1e8, 2.1e9, 1.4e10, 3.9e10", "fastest_over_slowest": "9.9, 6.3, 3.7, 2.8"}}, "routes_in_r²SCAN+rVV10": {"barrier for hopping, in the easiest direction": "Routes of this height span the whole plane. On the corrected potential one of them has 2 moves, of 1.6 and 1.5 Å, and advances by (2.7, 0.0) Å."}, "sites_and_saddles_in_r²SCAN+rVV10": {"lowest site": {"place": "an fcc hollow (above no atom of the second layer)", "nearest_neighbours_A": "2 Pt at 2.50, 1 Pt at 2.52", "height_over_the_clean_slab's_outermost_atom_A": 1.94, "most_displaced_atom_of_the_slab": "Pt, by 0.09 Å", "adatom's_Bader_charge_e": 0.17, "adatom's_Hirshfeld_moment_muB": 1.7, "cell's_moment_muB": 2.71, "change_in_the_work_function_eV": -0.62, "atoms_around_the_adatom_A": "Ir 0.00 0.00 0.00; Pt -1.39 -0.84 -1.89; Pt 0.03 1.63 -1.89; Pt 1.44 -0.83 -1.90; Pt -2.70 1.56 -1.93; Pt 0.03 -3.17 -1.93; Pt 2.76 1.56 -1.93"}, "saddle of the hop": {"energy_over_the_lowest_site_eV": 0.184, "place": "a bridge", "nearest_neighbours_A": "2 Pt at 2.46, 1 Pt at 2.76", "height_over_the_clean_slab's_outermost_atom_A": 1.9, "most_displaced_atom_of_the_slab": "Pt, by 0.18 Å", "adatom's_Bader_charge_e": 0.16, "adatom's_Hirshfeld_moment_muB": 1.71, "cell's_moment_muB": 2.71, "change_in_the_work_function_eV": -0.57, "adatom's_rough_share_of_the_motion_along_the_path": 0.85, "atoms_around_the_adatom_A": "Ir 0.00 0.00 0.00; Pt -0.61 -1.36 -1.95; Pt 0.87 1.21 -1.95; Pt -1.87 1.08 -1.73; Pt 2.12 -1.23 -1.77; Pt -3.29 -1.26 -1.89; Pt -0.56 3.48 -1.89; Pt 0.82 -3.63 -1.90; Pt 3.55 1.11 -1.90"}, "other site 1": {"energy_over_the_lowest_site_eV": 0.103, "place": "an hcp hollow (above an atom of the second layer)", "nearest_neighbours_A": "2 Pt at 2.51, 1 Pt at 2.52", "height_over_the_clean_slab's_outermost_atom_A": 1.95, "most_displaced_atom_of_the_slab": "Pt, by 0.08 Å", "adatom's_Bader_charge_e": 0.18, "adatom's_Hirshfeld_moment_muB": 1.85, "cell's_moment_muB": 3.02, "change_in_the_work_function_eV": -0.61, "atoms_around_the_adatom_A": "Ir 0.00 0.00 0.00; Pt -0.02 -1.62 -1.91; Pt 1.40 0.83 -1.92; Pt -1.42 0.82 -1.92; Pt 2.72 -1.57 -1.95; Pt -2.75 -1.57 -1.95; Pt -0.01 3.17 -1.95"}}, "clean_surface": {"work_function_eV": {"r²SCAN+rVV10": 5.84, "PBEsol": 5.82, "RPBE": 5.56}, "top_layer's_d_band_centre_from_the_Fermi_level_eV": {"r²SCAN+rVV10": {"Pt": -2.44}}}, "free_atom": {"moment_muB": {"r²SCAN+rVV10": 3.0, "PBEsol": 3.0, "RPBE": 3.0}}, "notes_on_the_results": {"doubts": ["The methods give the adatom unlike spins at its lowest site, with 1.7 μB in r²SCAN+rVV10, 0.7 μB in PBEsol and 1.1 μB in RPBE."]}, "run_times": ["r²SCAN+rVV10 relaxation of a bulk metal in the DFT code (1 atoms): 12 s on 8 vCPUs (AMD EPYC).", "r²SCAN+rVV10 relaxation of a clean slab (80 atoms): 810 s on 16 vCPUs (AMD EPYC).", "search for sites and paths on the learned potential PET-MAD-S v1.6.0 (81 atoms): 485 s on 8 vCPUs (AMD EPYC).", "r²SCAN+rVV10 single points that steer the search in the DFT code, 3 runs (81 atoms): 238 to 1,254 s each on 16 vCPUs (AMD EPYC, Intel Xeon).", "search for sites and paths on the learned potential PET-OMat-S v1.0.0, corrected to the DFT points so far, 2 runs (81 atoms): 139 to 218 s each on 8 vCPUs (AMD EPYC).", "r²SCAN+rVV10 points that settle a minimum, and its search for lower states, in the DFT code, 2 runs (81 atoms): 2,121 to 3,275 s each on 16 vCPUs (AMD EPYC).", "r²SCAN+rVV10 points that settle a saddle, and its search for lower states, in the DFT code (81 atoms): 978 s on 16 vCPUs (AMD EPYC).", "r²SCAN+rVV10 single point of a clean slab, with the search for lower states, in the DFT code (80 atoms): 1,165 s on 16 vCPUs (AMD EPYC).", "r²SCAN+rVV10 states of a free atom in the DFT code (1 atoms): 242 s on 8 vCPUs (AMD EPYC).", "r²SCAN+rVV10 single points for the adatom's vibrations in the DFT code, 2 runs (81 atoms): 682 to 3,435 s each on 16 vCPUs (AMD EPYC, Intel Xeon).", "PBEsol relaxation of a bulk metal in the DFT code (1 atoms): 8 s on 8 vCPUs (AMD EPYC).", "PBEsol relaxation of a clean slab, 2 runs (80 atoms): 22 to 259 s each on 16 vCPUs (AMD EPYC).", "PBEsol single point of a clean slab, with the search for lower states, in the DFT code (80 atoms): 334 s on 16 vCPUs (AMD EPYC).", "PBEsol states of a free atom in the DFT code (1 atoms): 30 s on 8 vCPUs (AMD EPYC).", "PBEsol points that settle a minimum, and its search for lower states, in the DFT code, 2 runs (81 atoms): 794 to 1,495 s each on 16 vCPUs (Intel Xeon).", "PBEsol points that settle a saddle, and its search for lower states, in the DFT code (81 atoms): 381 s on 16 vCPUs (AMD EPYC).", "RPBE relaxation of a bulk metal in the DFT code (1 atoms): 9 s on 8 vCPUs (AMD EPYC).", "RPBE relaxation of a clean slab, 2 runs (80 atoms): 24 to 276 s each on 16 vCPUs (AMD EPYC).", "RPBE single point of a clean slab, with the search for lower states, in the DFT code (80 atoms): 299 s on 16 vCPUs (AMD EPYC).", "RPBE states of a free atom in the DFT code (1 atoms): 49 s on 8 vCPUs (AMD EPYC).", "RPBE points that settle a minimum, and its search for lower states, in the DFT code, 2 runs (81 atoms): 306 to 398 s each on 16 vCPUs (AMD EPYC, Intel Xeon).", "RPBE points that settle a saddle, and its search for lower states, in the DFT code (81 atoms): 935 s on 16 vCPUs (Intel Xeon)."]}